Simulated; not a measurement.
{"pair": "Sn–Xe", "atomic_numbers": [50, 54], "series": ["Short-range repulsion between Sn and another atom", "Short-range repulsion between Xe and another atom"], "about": "The energy of two neutral atoms as they're pushed together, over that of the separate atoms in the same method. It sets how an ion scatters and slows in plasma etching, sputtering and implantation. Each value is that of the lowest electronic state found with the nuclei at rest. A real collision can be too fast to stay in that state, and can eject electrons, and in a solid the neighbours change the last few eV.", "method": "All-electron calculations in PySCF, spin-unrestricted, with scalar relativity (spin-free X2C), Gaussian nuclei, density fitting and no spin–orbit coupling. The basis is Dyall's uncontracted all-electron triple-zeta one, to which we added even-tempered diffuse functions, and d and f functions in its gaps. It has no counterpoise correction. Of the functionals, r²SCAN is the main one, and only ωB97M-V has a term for dispersion.", "search": "At each distance r²SCAN searched the spins and the numbers of filled σ, π, δ and φ orbitals, in the like double-zeta basis, with real orbitals and the symmetry C2v. It moved one electron at a time, tried the neighbouring distances' configurations and orbitals, and tried opposite spins on the two atoms. The other methods ranked up to twelve of its configurations within 2 eV of its lowest, in that basis. Its own lowest few and each of theirs were then run in the triple-zeta basis, where each method gives its lowest. They all start from r²SCAN's orbitals, so they can miss a state that it puts higher or lacks, as where Hartree–Fock would part the two spins further, or slide into another of the same symmetry. No solution's stability was tested, so one may be a saddle point, and too high. For each free atom, up to eight within 2 eV were run in every method. A d-block atom was also run from every high-spin filling of its s and d orbitals, and of their hybrids. Under about 100 eV, Hartree–Fock then made a like search of its own for the pair, and gives the lower of its two results. MP2 and CCSD(T) weren't run on that search's states.", "correlated_methods": "CCSD(T) is unrestricted MP2 in the triple-zeta basis, plus the difference between CCSD(T) and MP2 in the double-zeta one, without its highest empty orbitals. For the pair it's the lowest over the configurations that are lowest in r²SCAN, ωB97M-V or MP2. A run with an amplitude over 0.6 has broken down, and isn't counted, for the pair or for an atom. CCSD(T) also needs the same Hartree–Fock determinant in both bases. So under 100 eV it isn't given where a jump in the difference between their MP2 correlation energies suggests otherwise, as at about 0.2% of points. MP2 and CCSD(T) correlate the outer 32 of the 104 electrons, and are given only at distances where a gap still lies between those and the rest. In MP2 tests of four heavy pairs that freeze shallow shells, that raised the repulsion by up to 4% at 20 to 110 eV, and by up to 16% at a few eV.", "formulas": "ZBL, Kr–C and Molière aren't calculations of this pair. They're the general screened Coulomb formulas that simulators of sputtering and implantation use, with the last two on Firsov's screening length, as in SDTrimSP's manual (Mutzke et al., report IPP 2019-02).", "numerical_checks": "A sample of 89 pairs was searched again, about twice as widely. Atoms with open d shells are the hardest to search, and there is one such atom in 39 of those pairs, and two in 14. Of the sample's 1845 distances, the second search was over 0.05 eV lower at 5 (at worst by 0.08 eV, for Mg–La at 2.2 Å, or 4% of its energy of 2.11 eV), and the first at 4 (at worst by 0.12 eV, for Br–Zr at 2 Å, or 7.1% of its energy of -1.67 eV). At 24 test geometries of 12 pairs, a much finer grid, exact integrals on the same density, and dropping fewer nearly dependent functions each moved r²SCAN's repulsion by at most 0.004 eV, and at most 0.7%.", "lab_check": "This sort of pair hasn't been checked against measurements, which we have only for pairs of noble gases. Pairs of noble gases missed our check against 26 curves of 14 pairs, which were fitted to the scattering of fast beams between 1954 and 1974, and mostly come from one review (Leonas, Sov. Phys. Usp. 15, 266 (1973)). At the middles of those curves, from 0.4 to 78 eV, r²SCAN's closest approach is off by a mean 5.4% (the mark was 5%, the signed mean is +3.7% and the worst 13%), CCSD(T)'s by 5.4% and the ZBL formula's by 9.7%. In its changes between pairs, of a mean 0.61 Å, r²SCAN is off by 21% (the mark was a third), with the right sign in 219 of the 222 over 0.1 Å.", "free_atoms_in_r²SCAN": {"Sn": {"spin": 2, "highest_filled_level_eV": -4.41}, "Xe": {"spin": 0, "highest_filled_level_eV": -8.59}}, "energies_eV": [{"distance_Å": 0.35, "r²SCAN": 9747.6, "LDA": 9720.5, "PBE0": 9741.7, "ωB97M-V": 9747.9, "Hartree–Fock": 9763.5, "ZBL": 10195.3, "Kr–C": 9347.8, "Molière": 10607.6}, {"distance_Å": 0.4, "r²SCAN": 6832.4, "LDA": 6809.7, "PBE0": 6828.9, "ωB97M-V": 6834.0, "Hartree–Fock": 6850.8, "ZBL": 7022.1, "Kr–C": 6389.2, "Molière": 7583.3}, {"distance_Å": 0.45, "r²SCAN": 4938.7, "LDA": 4916.7, "PBE0": 4935.7, "ωB97M-V": 4940.6, "Hartree–Fock": 4961.6, "ZBL": 4973.5, "Kr–C": 4484.7, "Molière": 5536.6}, {"distance_Å": 0.5, "r²SCAN": 3652.7, "LDA": 3633.3, "PBE0": 3650.5, "ωB97M-V": 3654.9, "Hartree–Fock": 3676.1, "ZBL": 3603.0, "Kr–C": 3218.1, "Molière": 4105.4}, {"distance_Å": 0.6, "r²SCAN": 2057.0, "LDA": 2041.6, "PBE0": 2056.5, "ωB97M-V": 2060.6, "Hartree–Fock": 2080.8, "ZBL": 1993.1, "Kr–C": 1746.3, "Molière": 2332.7}, {"distance_Å": 0.7, "r²SCAN": 1217.9, "LDA": 1206.0, "PBE0": 1217.6, "ωB97M-V": 1220.9, "Hartree–Fock": 1237.7, "ZBL": 1162.1, "Kr–C": 999.3, "Molière": 1366.7}, {"distance_Å": 0.8, "r²SCAN": 774.4, "LDA": 764.7, "PBE0": 774.1, "ωB97M-V": 776.9, "Hartree–Fock": 790.4, "MP2": 779.3, "CCSD(T)": 782.0, "ZBL": 704.8, "Kr–C": 594.2, "Molière": 818.0}, {"distance_Å": 0.9, "r²SCAN": 494.8, "LDA": 487.4, "PBE0": 494.3, "ωB97M-V": 496.5, "Hartree–Fock": 506.5, "MP2": 497.4, "CCSD(T)": 499.5, "ZBL": 440.9, "Kr–C": 363.3, "Molière": 497.5}, {"distance_Å": 1.0, "r²SCAN": 317.2, "LDA": 311.7, "PBE0": 316.8, "ωB97M-V": 318.4, "Hartree–Fock": 325.1, "MP2": 318.6, "CCSD(T)": 320.0, "ZBL": 283.1, "Kr–C": 226.7, "Molière": 306.4}, {"distance_Å": 1.1, "r²SCAN": 207.5, "LDA": 203.3, "PBE0": 207.2, "ωB97M-V": 208.4, "Hartree–Fock": 213.0, "MP2": 207.9, "CCSD(T)": 209.0, "ZBL": 186.0, "Kr–C": 143.6, "Molière": 190.6}, {"distance_Å": 1.2, "r²SCAN": 139.3, "LDA": 136.0, "PBE0": 139.1, "ωB97M-V": 139.9, "Hartree–Fock": 143.4, "MP2": 139.2, "CCSD(T)": 140.1, "ZBL": 124.7, "Kr–C": 92.08, "Molière": 119.6}, {"distance_Å": 1.3, "r²SCAN": 95.74, "LDA": 93.05, "PBE0": 95.6, "ωB97M-V": 96.27, "Hartree–Fock": 99.12, "MP2": 95.42, "CCSD(T)": 96.26, "ZBL": 85.18, "Kr–C": 59.57, "Molière": 75.52}, {"distance_Å": 1.4, "r²SCAN": 66.98, "LDA": 64.68, "PBE0": 66.87, "ωB97M-V": 67.41, "Hartree–Fock": 69.88, "MP2": 66.59, "CCSD(T)": 67.35, "ZBL": 59.17, "Kr–C": 38.83, "Molière": 47.99}, {"distance_Å": 1.5, "r²SCAN": 47.34, "LDA": 45.35, "PBE0": 47.25, "ωB97M-V": 47.69, "Hartree–Fock": 49.89, "MP2": 46.97, "CCSD(T)": 47.66, "ZBL": 41.73, "Kr–C": 25.46, "Molière": 30.65}, {"distance_Å": 1.6, "r²SCAN": 33.59, "LDA": 31.86, "PBE0": 33.53, "ωB97M-V": 33.88, "Hartree–Fock": 35.86, "MP2": 33.28, "CCSD(T)": 33.9, "ZBL": 29.85, "Kr–C": 16.78, "Molière": 19.66}, {"distance_Å": 1.8, "r²SCAN": 16.86, "LDA": 15.57, "PBE0": 16.84, "ωB97M-V": 17.08, "Hartree–Fock": 18.65, "MP2": 16.71, "CCSD(T)": 17.17, "ZBL": 15.82, "Kr–C": 7.375, "Molière": 8.185}, {"distance_Å": 2.0, "r²SCAN": 8.31, "LDA": 7.354, "PBE0": 8.331, "ωB97M-V": 8.503, "Hartree–Fock": 9.734, "MP2": 8.299, "CCSD(T)": 8.615, "ZBL": 8.722, "Kr–C": 3.284, "Molière": 3.449}, {"distance_Å": 2.2, "r²SCAN": 3.958, "LDA": 3.237, "PBE0": 4.004, "ωB97M-V": 4.137, "Hartree–Fock": 5.104, "MP2": 4.029, "CCSD(T)": 4.247, "ZBL": 4.952, "Kr–C": 1.478, "Molière": 1.468}, {"distance_Å": 2.4, "r²SCAN": 1.765, "LDA": 1.209, "PBE0": 1.821, "ωB97M-V": 1.927, "Hartree–Fock": 2.694, "MP2": 1.869, "CCSD(T)": 2.023, "ZBL": 2.876, "Kr–C": 0.671, "Molière": 0.63}, {"distance_Å": 2.6, "r²SCAN": 0.684, "LDA": 0.247, "PBE0": 0.741, "ωB97M-V": 0.82, "Hartree–Fock": 1.43, "MP2": 0.786, "CCSD(T)": 0.9, "ZBL": 1.698, "Kr–C": 0.306, "Molière": 0.272}, {"distance_Å": 2.8, "r²SCAN": 0.176, "LDA": -0.171, "PBE0": 0.227, "ωB97M-V": 0.28, "Hartree–Fock": 0.761, "MP2": 0.256, "CCSD(T)": 0.345, "ZBL": 1.015, "Kr–C": 0.141, "Molière": 0.118}, {"distance_Å": 3.0, "r²SCAN": -0.042, "LDA": -0.317, "PBE0": 0.002, "ωB97M-V": 0.03, "Hartree–Fock": 0.405, "MP2": 0.012, "CCSD(T)": 0.082, "ZBL": 0.613, "Kr–C": 0.065, "Molière": 0.052}, {"distance_Å": 3.25, "r²SCAN": -0.125, "LDA": -0.326, "PBE0": -0.089, "ωB97M-V": -0.086, "Hartree–Fock": 0.182, "MP2": -0.099, "CCSD(T)": -0.048, "ZBL": 0.329, "Kr–C": 0.025, "Molière": 0.019}], "closest_approach": {"about": "The turning point of a head-on collision with that energy in the centre-of-mass frame, by interpolating each method's energies.", "values": [{"energy_eV": 1, "distance_Å": {"r²SCAN": 2.525, "LDA": 2.432, "PBE0": 2.537, "ωB97M-V": 2.556, "Hartree–Fock": 2.713, "MP2": 2.547, "CCSD(T)": 2.575, "ZBL": 2.806, "Kr–C": 2.299, "Molière": 2.291}, "formulas'_errors_in_%_of_r²SCAN's_distance": {"ZBL": 11.1, "Kr–C": -9.0, "Molière": -9.3}, "of_the_methods_but_Hartree–Fock": {"spread_in_%_of_r²SCAN's_distance": 5.7, "against_ZBL": "all stop the atoms closer together"}}, {"energy_eV": 3, "distance_Å": {"r²SCAN": 2.271, "LDA": 2.217, "PBE0": 2.275, "ωB97M-V": 2.286, "Hartree–Fock": 2.366, "MP2": 2.279, "CCSD(T)": 2.295, "ZBL": 2.384, "Kr–C": 2.023, "Molière": 2.033}, "formulas'_errors_in_%_of_r²SCAN's_distance": {"ZBL": 5.0, "Kr–C": -10.9, "Molière": -10.5}, "of_the_methods_but_Hartree–Fock": {"spread_in_%_of_r²SCAN's_distance": 3.4, "against_ZBL": "all stop the atoms closer together"}}, {"energy_eV": 10, "distance_Å": {"r²SCAN": 1.948, "LDA": 1.92, "PBE0": 1.949, "ωB97M-V": 1.954, "Hartree–Fock": 1.992, "MP2": 1.947, "CCSD(T)": 1.957, "ZBL": 1.953, "Kr–C": 1.725, "Molière": 1.754}, "formulas'_errors_in_%_of_r²SCAN's_distance": {"ZBL": 0.2, "Kr–C": -11.4, "Molière": -10.0}, "of_the_methods_but_Hartree–Fock": {"spread_in_%_of_r²SCAN's_distance": 1.9, "against_ZBL": "they disagree on the sign"}}, {"energy_eV": 30, "distance_Å": {"r²SCAN": 1.633, "LDA": 1.617, "PBE0": 1.632, "ωB97M-V": 1.635, "Hartree–Fock": 1.654, "MP2": 1.63, "CCSD(T)": 1.636, "ZBL": 1.598, "Kr–C": 1.461, "Molière": 1.505}, "formulas'_errors_in_%_of_r²SCAN's_distance": {"ZBL": -2.1, "Kr–C": -10.5, "Molière": -7.8}, "of_the_methods_but_Hartree–Fock": {"spread_in_%_of_r²SCAN's_distance": 1.2, "against_ZBL": "all stop the atoms farther apart"}}, {"energy_eV": 100, "distance_Å": {"r²SCAN": 1.288, "LDA": 1.281, "PBE0": 1.288, "ωB97M-V": 1.29, "Hartree–Fock": 1.298, "MP2": 1.287, "CCSD(T)": 1.29, "ZBL": 1.257, "Kr–C": 1.181, "Molière": 1.239}, "formulas'_errors_in_%_of_r²SCAN's_distance": {"ZBL": -2.4, "Kr–C": -8.3, "Molière": -3.8}, "of_the_methods_but_Hartree–Fock": {"spread_in_%_of_r²SCAN's_distance": 0.7, "against_ZBL": "all stop the atoms farther apart"}}, {"energy_eV": 300, "distance_Å": {"r²SCAN": 1.013, "LDA": 1.009, "PBE0": 1.013, "ωB97M-V": 1.014, "Hartree–Fock": 1.019, "MP2": 1.014, "CCSD(T)": 1.015, "ZBL": 0.987, "Kr–C": 0.94, "Molière": 1.004}, "formulas'_errors_in_%_of_r²SCAN's_distance": {"ZBL": -2.6, "Kr–C": -7.2, "Molière": -0.8}, "of_the_methods_but_Hartree–Fock": {"spread_in_%_of_r²SCAN's_distance": 0.6, "against_ZBL": "all stop the atoms farther apart"}}, {"energy_eV": 1000, "distance_Å": {"r²SCAN": 0.743, "LDA": 0.74, "PBE0": 0.742, "ωB97M-V": 0.743, "Hartree–Fock": 0.747, "ZBL": 0.729, "Kr–C": 0.7, "Molière": 0.76}, "formulas'_errors_in_%_of_r²SCAN's_distance": {"ZBL": -1.8, "Kr–C": -5.7, "Molière": 2.4}, "of_the_methods_but_Hartree–Fock": {"spread_in_%_of_r²SCAN's_distance": 0.4, "against_ZBL": "all stop the atoms farther apart"}}, {"energy_eV": 3000, "distance_Å": {"r²SCAN": 0.533, "LDA": 0.532, "PBE0": 0.533, "ωB97M-V": 0.533, "Hartree–Fock": 0.535, "ZBL": 0.53, "Kr–C": 0.511, "Molière": 0.555}, "formulas'_errors_in_%_of_r²SCAN's_distance": {"ZBL": -0.7, "Kr–C": -4.2, "Molière": 4.0}, "of_the_methods_but_Hartree–Fock": {"spread_in_%_of_r²SCAN's_distance": 0.2, "against_ZBL": "all stop the atoms farther apart"}}]}, "momentum_transfer_cross_section": {"about": "The classical scattering integral of 1 − cos θ over the impact area, at that energy in the centre-of-mass frame, by our own quadrature. A calculated curve counts only where it's positive, so the pair's attraction is left out. The nuclear stopping is the energy that the moving atom loses to one at rest, integrated over the impact area, and so is that area times half its loss in a head-on collision. It's for the elements' mean masses, and leaves out electronic stopping.", "values": [{"energy_eV": 100, "area_Å²": {"r²SCAN": 6.06, "LDA": 5.98, "PBE0": 6.05, "ωB97M-V": 6.07, "Hartree–Fock": 6.15, "MP2": 6.04, "CCSD(T)": 6.06, "ZBL": 5.72, "Kr–C": 4.98, "Molière": 5.41}, "formulas'_errors_in_%_of_r²SCAN's_area": {"ZBL": -5.5, "Kr–C": -17.7, "Molière": -10.7}, "nuclear_stopping": {"Sn on Xe": {"energy_in_the_laboratory_eV": 190, "eV_Å²": {"r²SCAN": 575.0, "ZBL": 544.0}}, "Xe on Sn": {"energy_in_the_laboratory_eV": 211, "eV_Å²": {"r²SCAN": 636.0, "ZBL": 601.0}}}}, {"energy_eV": 300, "area_Å²": {"r²SCAN": 3.78, "LDA": 3.75, "PBE0": 3.78, "ωB97M-V": 3.79, "Hartree–Fock": 3.82, "MP2": 3.79, "CCSD(T)": 3.79, "ZBL": 3.59, "Kr–C": 3.24, "Molière": 3.65}, "formulas'_errors_in_%_of_r²SCAN's_area": {"ZBL": -5.1, "Kr–C": -14.4, "Molière": -3.7}, "nuclear_stopping": {"Sn on Xe": {"energy_in_the_laboratory_eV": 571, "eV_Å²": {"r²SCAN": 1080.0, "ZBL": 1020.0}}, "Xe on Sn": {"energy_in_the_laboratory_eV": 632, "eV_Å²": {"r²SCAN": 1190.0, "ZBL": 1130.0}}}}, {"energy_eV": 1000, "area_Å²": {"r²SCAN": 2.13, "LDA": 2.12, "PBE0": 2.13, "ωB97M-V": 2.14, "Hartree–Fock": 2.16, "ZBL": 2.02, "Kr–C": 1.86, "Molière": 2.18}, "formulas'_errors_in_%_of_r²SCAN's_area": {"ZBL": -5.1, "Kr–C": -12.8, "Molière": 2.0}, "nuclear_stopping": {"Sn on Xe": {"energy_in_the_laboratory_eV": 1904, "eV_Å²": {"r²SCAN": 2030.0, "ZBL": 1920.0}}, "Xe on Sn": {"energy_in_the_laboratory_eV": 2106, "eV_Å²": {"r²SCAN": 2240.0, "ZBL": 2130.0}}}}, {"energy_eV": 3000, "area_Å²": {"r²SCAN": 1.14, "LDA": 1.13, "PBE0": 1.13, "ωB97M-V": 1.14, "Hartree–Fock": 1.14, "ZBL": 1.11, "Kr–C": 1.03, "Molière": 1.22}, "formulas'_errors_in_%_of_r²SCAN's_area": {"ZBL": -2.2, "Kr–C": -9.3, "Molière": 7.6}, "nuclear_stopping": {"Sn on Xe": {"energy_in_the_laboratory_eV": 5712, "eV_Å²": {"r²SCAN": 3230.0, "ZBL": 3160.0}}, "Xe on Sn": {"energy_in_the_laboratory_eV": 6318, "eV_Å²": {"r²SCAN": 3580.0, "ZBL": 3500.0}}}}]}, "electronic_states": {"about": "In r²SCAN. The screening is the energy as a share of the bare nuclei's repulsion. The spin is the excess of electrons with one spin over those with the other, or 2S. Where S² is well over S(S + 1), the determinant mixes several spin states, and its spin needn't be the true ground state's. Other methods' spins are given where their lowest configuration's differs. A dipole is positive if the second atom's end is. The next configuration's energy is over the lowest's, and is given only where one that was run lies within 1 eV. It has to differ in its numbers of σ, π, δ or φ electrons, or of doubly filled orbitals.", "values": [{"distance_Å": 0.35, "screening": 0.0878, "electrons": "38 σ, 42 π, 20 δ, 4 φ", "spin": 2, "S²": 2.01, "highest_filled_level_eV": -2.0, "dipole_D": 4.13, "next_configuration_eV": 0.64, "starts_tried": 14}, {"distance_Å": 0.4, "screening": 0.0703, "electrons": "38 σ, 42 π, 20 δ, 4 φ", "spin": 2, "S²": 2.01, "highest_filled_level_eV": -2.29, "dipole_D": 5.79, "starts_tried": 14}, {"distance_Å": 0.45, "screening": 0.0572, "electrons": "38 σ, 42 π, 20 δ, 4 φ", "spin": 2, "S²": 2.01, "highest_filled_level_eV": -5.19, "dipole_D": 0.91, "next_configuration_eV": 0.98, "starts_tried": 13}, {"distance_Å": 0.5, "screening": 0.047, "electrons": "38 σ, 42 π, 20 δ, 4 φ", "spin": 2, "S²": 2.01, "highest_filled_level_eV": -6.26, "dipole_D": 0.49, "starts_tried": 14}, {"distance_Å": 0.6, "screening": 0.0317, "electrons": "39 σ, 44 π, 20 δ, 1 φ", "spin": 2, "S²": 2.29, "highest_filled_level_eV": -4.97, "dipole_D": 0.03, "next_configuration_eV": 0.28, "starts_tried": 27}, {"distance_Å": 0.7, "screening": 0.0219, "electrons": "40 σ, 45 π, 19 δ", "spin": 2, "S²": 2.0, "highest_filled_level_eV": -3.75, "dipole_D": 1.02, "spin_in_other_methods": {"PBE0": 4, "ωB97M-V": 4, "Hartree–Fock": 4}, "next_configuration_eV": 0.07, "starts_tried": 27}, {"distance_Å": 0.8, "screening": 0.0159, "electrons": "42 σ, 45 π, 17 δ", "spin": 2, "S²": 2.39, "highest_filled_level_eV": -3.14, "dipole_D": -0.87, "next_configuration_eV": 0.31, "starts_tried": 27}, {"distance_Å": 0.9, "screening": 0.0115, "electrons": "42 σ, 46 π, 16 δ", "spin": 2, "S²": 2.01, "highest_filled_level_eV": -2.51, "dipole_D": 0.42, "next_configuration_eV": 0.19, "starts_tried": 18}, {"distance_Å": 1.0, "screening": 0.00816, "electrons": "42 σ, 46 π, 16 δ", "spin": 2, "S²": 2.02, "highest_filled_level_eV": -2.91, "dipole_D": 1.9, "next_configuration_eV": 0.96, "starts_tried": 15}, {"distance_Å": 1.1, "screening": 0.00587, "electrons": "42 σ, 46 π, 16 δ", "spin": 2, "S²": 2.02, "highest_filled_level_eV": -3.19, "dipole_D": 2.83, "starts_tried": 16}, {"distance_Å": 1.2, "screening": 0.0043, "electrons": "42 σ, 46 π, 16 δ", "spin": 2, "S²": 2.02, "highest_filled_level_eV": -3.39, "dipole_D": 3.41, "starts_tried": 17}, {"distance_Å": 1.3, "screening": 0.0032, "electrons": "42 σ, 46 π, 16 δ", "spin": 2, "S²": 2.01, "highest_filled_level_eV": -3.51, "dipole_D": 3.81, "starts_tried": 17}, {"distance_Å": 1.4, "screening": 0.00241, "electrons": "42 σ, 46 π, 16 δ", "spin": 2, "S²": 2.01, "highest_filled_level_eV": -3.59, "dipole_D": 4.1, "starts_tried": 16}, {"distance_Å": 1.5, "screening": 0.00183, "electrons": "42 σ, 46 π, 16 δ", "spin": 2, "S²": 2.01, "highest_filled_level_eV": -3.63, "dipole_D": 4.3, "starts_tried": 15}, {"distance_Å": 1.6, "screening": 0.00138, "electrons": "42 σ, 46 π, 16 δ", "spin": 2, "S²": 2.01, "highest_filled_level_eV": -3.66, "dipole_D": 4.43, "starts_tried": 12}, {"distance_Å": 1.8, "screening": 0.000781, "electrons": "42 σ, 46 π, 16 δ", "spin": 2, "S²": 2.01, "highest_filled_level_eV": -3.69, "dipole_D": 4.48, "starts_tried": 10}, {"distance_Å": 2.0, "screening": 0.000427, "electrons": "42 σ, 46 π, 16 δ", "spin": 2, "S²": 2.01, "highest_filled_level_eV": -3.74, "dipole_D": 4.29, "starts_tried": 10}, {"distance_Å": 2.2, "screening": 0.000224, "electrons": "42 σ, 46 π, 16 δ", "spin": 2, "S²": 2.01, "highest_filled_level_eV": -3.8, "dipole_D": 3.93, "starts_tried": 10}, {"distance_Å": 2.4, "screening": 0.000109, "electrons": "42 σ, 46 π, 16 δ", "spin": 2, "S²": 2.01, "highest_filled_level_eV": -3.86, "dipole_D": 3.47, "starts_tried": 10}, {"distance_Å": 2.6, "screening": 4.58e-05, "electrons": "42 σ, 46 π, 16 δ", "spin": 2, "S²": 2.01, "highest_filled_level_eV": -3.93, "dipole_D": 2.98, "starts_tried": 10}, {"distance_Å": 2.8, "screening": 1.27e-05, "electrons": "42 σ, 46 π, 16 δ", "spin": 2, "S²": 2.01, "highest_filled_level_eV": -4.01, "dipole_D": 2.51, "starts_tried": 10}, {"distance_Å": 3.0, "screening": -3.22e-06, "electrons": "42 σ, 46 π, 16 δ", "spin": 2, "S²": 2.01, "highest_filled_level_eV": -4.08, "dipole_D": 2.06, "next_configuration_eV": 0.98, "starts_tried": 10}, {"distance_Å": 3.25, "screening": -1.04e-05, "electrons": "42 σ, 46 π, 16 δ", "spin": 2, "S²": 2.01, "highest_filled_level_eV": -4.16, "dipole_D": 1.56, "next_configuration_eV": 0.62, "starts_tried": 10}]}, "convergence_with_the_basis": [{"distance_Å": 0.5, "r²SCAN_eV": {"double_zeta": 3702.2, "triple_zeta": 3652.7, "quadruple_zeta": 3622.9}, "triple_over_quadruple_in_%": 0.8}, {"distance_Å": 1.0, "r²SCAN_eV": {"double_zeta": 322.1, "triple_zeta": 317.2, "quadruple_zeta": 316.2}, "triple_over_quadruple_in_%": 0.3}, {"distance_Å": 1.6, "r²SCAN_eV": {"double_zeta": 33.98, "triple_zeta": 33.59, "quadruple_zeta": 33.36}, "triple_over_quadruple_in_%": 0.7}, {"distance_Å": 2.2, "r²SCAN_eV": {"double_zeta": 4.034, "triple_zeta": 3.958, "quadruple_zeta": 3.921}, "triple_over_quadruple_in_%": 0.9}], "against_VASP": {"about": "How close VASP's PAW files can come. These are other runs than those above: r²SCAN without spin and with Fermi smearing of 0.3 eV, for the pair and its atoms, so that both codes treat spin and occupations alike. The values are free energies. VASP had its PBE-made files, a cubic box of 11 Å and the stated cutoff. Its error is against PySCF with all electrons, and includes those of its frozen cores, its overlapping spheres, its cutoff and its box, and that of PySCF's basis. The box's reached 3.5% in tests with Cs, at 3 eV. VASP's error is given as a percentage only where the all-electron repulsion is over 3 eV. A null is a run that didn't converge or finish, as VASP's may not where its spheres overlap far.", "values": [{"distance_Å": 1.1, "all_electrons_eV": 207.6, "VASP_eV": {"Sn and Xe at 400 eV": 136.6, "Sn_d and Xe at 400 eV": 266.2, "Sn_sv_GW and Xe_sv_GW at 900 eV": 218.1}, "error_in_%": {"Sn and Xe at 400 eV": -34.2, "Sn_d and Xe at 400 eV": 28.2, "Sn_sv_GW and Xe_sv_GW at 900 eV": 5.1}}, {"distance_Å": 1.2, "all_electrons_eV": 139.4, "VASP_eV": {"Sn and Xe at 400 eV": 106.7, "Sn_d and Xe at 400 eV": 183.1, "Sn_sv_GW and Xe_sv_GW at 900 eV": 148.5}, "error_in_%": {"Sn and Xe at 400 eV": -23.5, "Sn_d and Xe at 400 eV": 31.4, "Sn_sv_GW and Xe_sv_GW at 900 eV": 6.5}}, {"distance_Å": 1.3, "all_electrons_eV": 95.87, "VASP_eV": {"Sn and Xe at 400 eV": 82.37, "Sn_d and Xe at 400 eV": 124.6, "Sn_sv_GW and Xe_sv_GW at 900 eV": 102.1}, "error_in_%": {"Sn and Xe at 400 eV": -14.1, "Sn_d and Xe at 400 eV": 29.9, "Sn_sv_GW and Xe_sv_GW at 900 eV": 6.5}}, {"distance_Å": 1.4, "all_electrons_eV": 67.11, "VASP_eV": {"Sn and Xe at 400 eV": 62.85, "Sn_d and Xe at 400 eV": 84.17, "Sn_sv_GW and Xe_sv_GW at 900 eV": 70.31}, "error_in_%": {"Sn and Xe at 400 eV": -6.3, "Sn_d and Xe at 400 eV": 25.4, "Sn_sv_GW and Xe_sv_GW at 900 eV": 4.8}}, {"distance_Å": 1.5, "all_electrons_eV": 47.47, "VASP_eV": {"Sn and Xe at 400 eV": 47.31, "Sn_d and Xe at 400 eV": 56.79, "Sn_sv_GW and Xe_sv_GW at 900 eV": 48.62}, "error_in_%": {"Sn and Xe at 400 eV": -0.3, "Sn_d and Xe at 400 eV": 19.6, "Sn_sv_GW and Xe_sv_GW at 900 eV": 2.4}}, {"distance_Å": 1.6, "all_electrons_eV": 33.72, "VASP_eV": {"Sn and Xe at 400 eV": 35.07, "Sn_d and Xe at 400 eV": 38.47, "Sn_sv_GW and Xe_sv_GW at 900 eV": 33.96}, "error_in_%": {"Sn and Xe at 400 eV": 4.0, "Sn_d and Xe at 400 eV": 14.1, "Sn_sv_GW and Xe_sv_GW at 900 eV": 0.7}}, {"distance_Å": 1.8, "all_electrons_eV": 16.99, "VASP_eV": {"Sn and Xe at 400 eV": 18.34, "Sn_d and Xe at 400 eV": 18.16, "Sn_sv_GW and Xe_sv_GW at 900 eV": 16.91}, "error_in_%": {"Sn and Xe at 400 eV": 7.9, "Sn_d and Xe at 400 eV": 6.9, "Sn_sv_GW and Xe_sv_GW at 900 eV": -0.5}}, {"distance_Å": 2.0, "all_electrons_eV": 8.46, "VASP_eV": {"Sn and Xe at 400 eV": 9.119, "Sn_d and Xe at 400 eV": 8.858, "Sn_sv_GW and Xe_sv_GW at 900 eV": 8.401}, "error_in_%": {"Sn and Xe at 400 eV": 7.8, "Sn_d and Xe at 400 eV": 4.7, "Sn_sv_GW and Xe_sv_GW at 900 eV": -0.7}}, {"distance_Å": 2.2, "all_electrons_eV": 4.135, "VASP_eV": {"Sn and Xe at 400 eV": 4.424, "Sn_d and Xe at 400 eV": 4.334, "Sn_sv_GW and Xe_sv_GW at 900 eV": 4.102}, "error_in_%": {"Sn and Xe at 400 eV": 7.0, "Sn_d and Xe at 400 eV": 4.8, "Sn_sv_GW and Xe_sv_GW at 900 eV": -0.8}}, {"distance_Å": 2.4, "all_electrons_eV": 1.971, "VASP_eV": {"Sn and Xe at 400 eV": 2.105, "Sn_d and Xe at 400 eV": 2.085, "Sn_sv_GW and Xe_sv_GW at 900 eV": 1.953}}]}, "run_times": ["a free atom's levels in PySCF, in r²SCAN and then Hartree–Fock, to choose its frozen core, 2 runs (1 atoms): 4 to 9 s each on 16 vCPUs (AMD EPYC).", "all-electron runs of a free atom in PySCF: a search of its configurations in r²SCAN, and then LDA, PBE0, ωB97M-V, Hartree–Fock, MP2 and CCSD(T), 2 runs (1 atoms): 31 to 33 s each on 16 vCPUs (AMD EPYC).", "all-electron runs of the pair at each distance in PySCF: a search of its configurations in r²SCAN, and then LDA, PBE0, ωB97M-V, Hartree–Fock, MP2 and CCSD(T) (2 atoms): 6,835 s on 32 vCPUs (AMD EPYC).", "a search of the pair's configurations, in all-electron Hartree–Fock in PySCF (2 atoms): 1,759 s on 32 vCPUs (Intel Xeon).", "all-electron r²SCAN single points without spin in PySCF, of the pair and its atoms (2 atoms): 230 s on 16 vCPUs (AMD EPYC)."]}